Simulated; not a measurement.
{"formula": "CaSn3S4", "space_group": "Pm", "property": "Raman spectrum", "method": {"name": "harmonic modes at Γ, from force constants by displacements in r²SCAN+rVV10, and Born charges and Raman tensors by perturbation theory in r²SCAN, with Placzek's formula for a powder's areas at 532 nm and 300 K, off resonance", "program": "The DFT code, with our own scripts for the modes, their symmetries and their areas", "known_error": "In our tests on 40 insulators, half of 110 measured Raman lines were met within 1.4%, and nine in ten within 7%; the line of largest area was the one that is measured strongest in 8 of 10 crystals (whose spectra we took from memory), and no efficiency was set against a measured one."}, "notes": ["Strongest means of largest area. Widths aren't calculated, and a narrow line may stand taller.", "Only a few kinds of bond are examined in naming a mode's motion, so it may also stretch others.", "Polar modes are given at their transverse frequencies, with only the Raman area that is scattered within about 15 cm⁻¹ of those. Their longitudinal and oblique waves scatter at other frequencies, and are left out of the lines, the total and the shares.", "Stability away from Γ wasn't calculated.", "The values leave out spin–orbit coupling."], "caution": "Some of these results are doubtful; see the notes after them.", "values": {"lines_allowed_by_symmetry": 21, "strongest_line_cm-1": 137, "strongest_line_percent_of_area": 18, "strongest_line_efficiency_1e-9_per_cm_per_sr": 42000, "total_efficiency_1e-9_per_cm_per_sr": 230000, "lines": [{"frequency_cm-1": 37, "symmetry": "A″", "area_percent_of_strongest": null, "kinetic_energy_and_motion": "Sn 68%, S 23%"}, {"frequency_cm-1": 39, "symmetry": "A′", "area_percent_of_strongest": null, "kinetic_energy_and_motion": "Sn 60%, S 28%"}, {"frequency_cm-1": 51, "symmetry": "A′", "area_percent_of_strongest": 12, "kinetic_energy_and_motion": "Sn 85%"}, {"frequency_cm-1": 56, "symmetry": "A″", "area_percent_of_strongest": 7, "kinetic_energy_and_motion": "Sn 92%"}, {"frequency_cm-1": 72, "symmetry": "A′", "area_percent_of_strongest": 21, "kinetic_energy_and_motion": "Sn 77%, S 15%"}, {"frequency_cm-1": 81, "symmetry": "A″", "area_percent_of_strongest": 9, "kinetic_energy_and_motion": "Ca 46%, Sn 32%, S 22%"}, {"frequency_cm-1": 86, "symmetry": "A′", "area_percent_of_strongest": 8, "kinetic_energy_and_motion": "Sn 45%, Ca 33%, S 23%"}, {"frequency_cm-1": 93, "symmetry": "A′", "area_percent_of_strongest": 21, "kinetic_energy_and_motion": "Sn 82%, S 16%"}, {"frequency_cm-1": 125, "symmetry": "A″", "area_percent_of_strongest": 96, "kinetic_energy_and_motion": "S 81%, Sn 19%; stretches Sn–S"}, {"frequency_cm-1": 137, "symmetry": "A′", "area_percent_of_strongest": 100, "kinetic_energy_and_motion": "S 50%, Ca 25%, Sn 24%"}, {"frequency_cm-1": 155, "symmetry": "A′", "area_percent_of_strongest": 45, "kinetic_energy_and_motion": "S 74%, Sn 24%; stretches Sn–S"}, {"frequency_cm-1": 159, "symmetry": "A″", "area_percent_of_strongest": 20, "kinetic_energy_and_motion": "S 84%; stretches Sn–S"}, {"frequency_cm-1": 186, "symmetry": "A″", "area_percent_of_strongest": 41, "kinetic_energy_and_motion": "S 90%; stretches Sn–S"}, {"frequency_cm-1": 192, "symmetry": "A′", "area_percent_of_strongest": 45, "kinetic_energy_and_motion": "S 60%, Ca 30%; stretches Ca–S"}, {"frequency_cm-1": 195, "symmetry": "A′", "area_percent_of_strongest": 20, "kinetic_energy_and_motion": "S 73%, Ca 16%; stretches Sn–S"}, {"frequency_cm-1": 200, "symmetry": "A′", "area_percent_of_strongest": 14, "kinetic_energy_and_motion": "S 64%, Ca 30%; stretches Ca–S"}, {"frequency_cm-1": 203, "symmetry": "A″", "area_percent_of_strongest": 4, "kinetic_energy_and_motion": "S 67%, Ca 33%; stretches Ca–S"}, {"frequency_cm-1": 210, "symmetry": "A′", "area_percent_of_strongest": 5, "kinetic_energy_and_motion": "S 84%; stretches Sn–S"}, {"frequency_cm-1": 216, "symmetry": "A′", "area_percent_of_strongest": 29, "kinetic_energy_and_motion": "S 82%, Sn 17%; stretches Sn–S"}, {"frequency_cm-1": 236, "symmetry": "A′", "area_percent_of_strongest": 44, "kinetic_energy_and_motion": "S 88%; stretches Ca–S and Sn–S"}, {"frequency_cm-1": 282, "symmetry": "A′", "area_percent_of_strongest": 14, "kinetic_energy_and_motion": "S 82%; stretches Sn–S"}], "optical_modes_by_where_symmetry_allows_them": {"Raman and infrared": "14A′ + 7A″"}, "mean_electronic_permittivity": 13.43}, "structure": {"cell": {"a": 4.204, "b": 4.015, "c": 11.444, "beta": 95.91}, "sites": [["Ca", "1a", 0, 0, 0], ["Sn", "1a", 0.1316, 0, 0.5137], ["Sn", "1b", 0.4754, 0.5, 0.745], ["Sn", "1b", 0.6082, 0.5, 0.2507], ["S", "1a", 0.1772, 0, 0.2558], ["S", "1a", 0.8878, 0, 0.7561], ["S", "1b", 0.4915, 0.5, 0.9761], ["S", "1b", 0.7225, 0.5, 0.4786]], "relaxed_in": "r²SCAN+rVV10", "starting_structure": "a calculated one from the Open Quantum Materials Database"}, "ground_state": {"method": "r²SCAN+rVV10", "program": "dft", "energy_above_hull_meV_per_atom": 56, "magnetic_order": "none"}, "notes_on_the_results": {"notes": ["Its lines under 50 cm⁻¹ aren't counted among the strongest, in the shares or in the efficiencies. They lie close to the laser's own line, and their areas go nearly as the inverse square of an unsure frequency. As calculated, and in percent of the strongest line above 50 cm⁻¹, those areas are 63 at 37 and 52 at 39 cm⁻¹.", "The line at 125 cm⁻¹ is 96% as strong as the strongest, so a small error could make them change places.", "In the vibration at 137 cm⁻¹, with the largest move of an atom taken as 0.1 Å, the first-order changes of length include −0.08 to +0.09 Å for Sn–S (2.60 to 3.12 Å long, and changing most at 2.98) and −0.03 to +0.02 Å for Ca–S (2.78 to 2.95 Å long, and changing most at 2.92).", "For the three strongest lines above 50 cm⁻¹, the sites with at least 15% of the kinetic energy are: S1 (31%), Ca (25%) and S2 (18%) in the A′ line at 137 cm⁻¹; S1 (76%) and Sn3 (16%) in the A″ line at 125 cm⁻¹; S1 (50%) and Ca (30%) in the A′ line at 192 cm⁻¹. An element's sites are numbered in the structure's order.", "With a least direct gap of only 0.71 eV in r²SCAN+rVV10, the Raman strengths are rough, and in our test a gap of 1.2 eV gave ZnO the wrong strongest line. They grow fast as a gap narrows, so any error in the gap shows in them, and a laser of 2.33 eV that is near the real gap, or above it, gives other strengths, by resonance.", "The remaining notes are on the crystal's structure and ground state.", "At its size, the gap in r²SCAN+rVV10 is typically 20 to 40% too narrow, by our tests, and can be under half the real one."]}, "run_times": {"this_property": ["r²SCAN+rVV10 finite-difference Γ-point phonons with their ground state (8 atoms, 196 k-points): 97 s on 16 vCPUs (AMD EPYC).", "r²SCAN DFPT permittivity and Born charges with their ground state (8 atoms, 196 k-points, 432-point k-mesh for the density and further k-points of its own for the field's response): 2.8 min on 16 vCPUs (AMD EPYC).", "r²SCAN DFPT Raman tensors and χ⁽²⁾ with their ground state (8 atoms, 72 k-points, 624-point k-mesh for the density and further k-points of its own for the field's response): 55 min on 16 vCPUs (Intel Xeon).", "Together these used 16 vCPU-hours."]}}